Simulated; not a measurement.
{"formula": "SnRuSbO6", "space_group": "P4_2nm", "property": "magnetic ground state among collinear orders", "method": {"name": "r²SCAN", "program": "dft", "known_error": "On insulators without a U in our tests, it told rightly whether a magnet has a net moment or is an antiferromagnet in 124 of 135, missed measured ordered moments by 0.4 μB on average, and gave an order to 9 of 22 that really have none. Its competing phases and elements may have used one too. Put on one zero, their energies agreed within 0.13 meV per atom in nine of ten, but about one magnetic run in fifty ended in another state."}, "notes": ["The moments are spins alone, and a site's is that within a sphere whose radius is about 0.4 of its atom's shortest bond. That holds only a third to three quarters of a 4d or 5d ion's spin.", "A label such as O3 counts that element's sites, in the structure's order.", "The values with spin–orbit coupling rest on a further run, with no atom moved and the spins started along c. All the others leave it out.", "The magnetic orders were compared without spin–orbit coupling, which is strong on Ru, and can change which is lowest."], "caution": "Some of these results are doubtful; see the notes after them.", "structure": {"cell": {"a": 4.674, "c": 9.517}, "sites": [["Sn", "2a", 0, 0, 0], ["Ru", "2a", 0, 0, 0.3327], ["Sb", "2a", 0, 0, 0.6664], ["O", "4c", 0.1898, 0.1898, 0.5029], ["O", "4c", 0.1976, 0.1976, 0.1663], ["O", "4c", 0.1947, 0.1947, 0.8294]], "relaxed_in": "r²SCAN", "starting_structure": "a calculated one from the Alexandria database"}, "values": {"magnetic_order": "antiferromagnetic", "kind_of_order_is_decided_in_this_method": false, "net_moment_μB_per_formula_unit": 0.0, "site_moments_μB": {"Ru": [0.64, -0.64], "O3": [0.04, -0.04]}, "with_spin_orbit": {"sizes_of_spin_moments_μB": {"Ru": 0.64}}, "without_it_on_the_same_k_points": {"sizes_of_spin_moments_μB": {"Ru": 0.64}}, "list_of_orders": [{"order": "the ground state's order (spins opposed in half of the Ru–Ru pairs at 4.67 Å and half at 5.79 Å)", "energy_meV_per_magnetic_atom": -0.9}, {"order": "parallel spins", "energy_meV_per_magnetic_atom": 0}, {"order": "spins opposed in none of the Ru–Ru pairs at 4.67 Å and half at 5.79 Å", "energy_meV_per_magnetic_atom": 0.3}, {"order": "spins opposed in all of the Ru–Ru pairs at 4.67 Å and half at 5.79 Å", "energy_meV_per_magnetic_atom": 0.5}]}, "ground_state": {"method": "r²SCAN", "program": "dft", "energy_above_hull_meV_per_atom": 19}, "notes_on_the_results": {"notes": ["By their coarse meshes of k-points, the list's energies can be several meV off.", "The magnetic order is undecided, since the lowest states are too close to rank with confidence. One of them has a net moment of 1.0 μB per formula unit, and the values are for another. Spins are opposed in half of the Ru–Ru pairs at 4.67 Å and in half at 5.79 Å. The spins form (100) layers 2.3 Å apart, two up and two down.", "This is the lowest state found from eight collinear starts. The list's distances and energies, per Ru, are from rougher runs with fewer k-points, on the structure relaxed from parallel spins. With the full k-points, and relaxed only where that promised a gain, this state lies 0.9 meV per Ru below parallel spins. Relaxing this order promised next to no gain, so its structure is the one to which the parallel start relaxed. The gap depends on the order: in r²SCAN and on the same k-points, another state, with a net moment of 1.0 μB per formula unit, has a gap that is 0.15 eV narrower. The list leaves out further states, from +0.6 up.", "The ground state's band edges weren't searched for again with spin–orbit coupling, so its gap with that may be too wide.", "Without a U, the gap in r²SCAN of a compound with moments on an open d shell can be several times too narrow."]}}